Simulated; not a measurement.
{"formula": "Co4Ga3Al", "space_group": "P4/mmm", "property": "plasma frequency and Fermi velocity", "method": {"name": "r²SCAN", "program": "The DFT code and BoltzTraP2 26.3.1", "known_error": "In our tests on 28 metals, its plasma frequencies missed the measured ones by 13% in the median and were mostly too high, most of all in the magnets Fe and FeSn, at 1.7 and 2.6 times the measured."}, "notes": ["BoltzTraP2 interpolated the bands from 207 irreducible k-points. The sums over the Fermi surface are at 300 K, without spin–orbit coupling. The plasma frequency is Drude's, unscreened. All electrons are taken to have one mean free path λ, which isn't calculated. Correlations that make electrons heavier are left out.", "These are the figures of the magnetic order that is given, and can change much with that order.", "The remaining notes are on the crystal's structure and ground state.", "r²SCAN can give a metal moments that are too large, or that the real one lacks, and can choose the wrong order."], "structure": {"cell": {"a": 2.872, "c": 11.195}, "sites": [["Co", "2g", 0, 0, 0.1257], ["Co", "2g", 0, 0, 0.3747], ["Ga", "1c", 0.5, 0.5, 0], ["Ga", "2h", 0.5, 0.5, 0.2513], ["Al", "1d", 0.5, 0.5, 0.5]], "relaxed_in": "r²SCAN", "starting_structure": "a calculated one from the Alexandria database"}, "values": {"plasma_frequency_eV": 4.32, "rms_fermi_velocity_1e5_m_per_s": 5.26, "resistivity_times_mean_free_path_1e-16_ohm_m2": 14.4, "lowest_plasma_frequency_eV": 3.19, "highest_plasma_frequency_eV": 4.79, "resistivity_times_mean_free_path_along_best_axis_1e-16_ohm_m2": 11.5, "resistivity_times_mean_free_path_along_worst_axis_1e-16_ohm_m2": 29.3}, "ground_state": {"method": "r²SCAN", "program": "dft", "energy_above_hull_meV_per_atom": 0, "magnetic_order": "antiferromagnetic"}, "notes_on_the_results": {"notes": ["The plasma frequency is 4.79 eV in the ab plane and 3.19 along c, with a root mean square of 4.32.", "The resistivity times λ is 11.5 × 10⁻¹⁶ Ω m² in the ab plane and 29.3 along c, with a harmonic mean of 14.4."]}, "run_times": {"this_property": ["r²SCAN single point with band energies, 3 runs (8 atoms, 1,152 k-points, spin-polarised): from 15 s (bands at 207 k-points) to 24 s (bands at 320 k-points) on 16 vCPUs (AMD EPYC), summing to 55 s.", "BoltzTraP2, band interpolation and Boltzmann transport, 2 runs (8 atoms, 14 bands): 7 s (90 irreducible k-points) and 8 s (207 irreducible k-points) on 4 vCPUs (AMD EPYC).", "Together these used 16 vCPU-minutes."]}}